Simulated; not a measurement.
{"formula": "ZnCr2S4", "space_group": "Fd-3m", "property": "optical phonons", "units": {"highest phonon at Γ without LO–TO splitting": "cm⁻¹", "highest phonon at Γ with LO–TO splitting": "cm⁻¹", "TO phonon at Γ": "cm⁻¹", "LO phonon at Γ": "cm⁻¹"}, "notes": ["The starting structure is a measured one from the Crystallography Open Database, with 14 atoms in the primitive cell.", "The ground states with a U are in PBE+U (U = 2.8 eV on Cr).", "Each ground state has the lowest of a few collinear magnetic orders, which needn't be the real crystal's.", "A method without structure_from relaxed the crystal itself. Its time sums all of its runs on this crystal, with any search of magnetic orders. A method with structure_from starts from that ground state, whose runs its time leaves out, and so does one with relaxed_again_from, which then relaxes the crystal by its own method. Runs on elements and free atoms, which many crystals share, are mostly left out too. Machines differ, so like runs' times can differ severalfold. K-points are counted before symmetry."], "caution": "Some of these results are doubtful; see the notes after them.", "calculated": {"learned potentials": [{"method": "PET-OMat, harmonic, on a structure that the potential relaxed and DFT didn't", "program": "the learned potential PET-OMat", "relaxed_again_from": "r²SCAN", "calculation": "harmonic phonons in a learned potential", "values": {"highest phonon at Γ without LO–TO splitting": 368}, "vCPU_hours": 0.068, "longest_run": "phonopy, phonon spectrum and thermal properties from given force constants (14 atoms): 2 s on 4 vCPUs (AMD EPYC)"}], "the local density approximation": [{"method": "LDA", "program": "our DFT code", "structure_from": "LDA", "calculation": "lattice dynamics at Γ", "magnetic_order_of_its_ground_state": "antiferromagnetic", "values": {"highest phonon at Γ without LO–TO splitting": 405}, "vCPU_hours": 19, "longest_run": "Our DFT code, LDA DFPT Γ-point phonons with their ground state (28 atoms, 96 k-points, spin-polarised): 71 min on 16 vCPUs (AMD EPYC)"}], "GGAs": [{"method": "AM05", "program": "VASP 6.6.1", "structure_from": "AM05", "calculation": "lattice dynamics at Γ", "magnetic_order_of_its_ground_state": "antiferromagnetic", "values": {"highest phonon at Γ without LO–TO splitting": 383}}, {"method": "BLYP", "program": "our DFT code", "structure_from": "BLYP", "calculation": "lattice dynamics at Γ", "magnetic_order_of_its_ground_state": "antiferromagnetic", "values": {"highest phonon at Γ without LO–TO splitting": 353}, "vCPU_hours": 21, "longest_run": "Our DFT code, BLYP DFPT Γ-point phonons with their ground state (28 atoms, 75 k-points, spin-polarised): 79 min on 16 vCPUs (Intel Xeon)"}, {"method": "BLYP", "program": "our DFT code", "structure_from": "BLYP", "calculation": "the dielectric response", "magnetic_order_of_its_ground_state": "antiferromagnetic", "qualified_as": {"TO phonon at Γ": "the highest polar mode's", "LO phonon at Γ": "the highest of several"}, "caution": "Some of these results are doubtful; see the notes after them.", "values": {"highest phonon at Γ with LO–TO splitting": 353, "TO phonon at Γ": 335, "LO phonon at Γ": 350}, "vCPU_hours": 19, "longest_run": "Our DFT code, BLYP DFPT Γ-point phonons, permittivity and Born charges with their ground state (28 atoms, 75 k-points, 384-point k-mesh for the field's response in a reduced basis, spin-polarised): 36 min on 32 vCPUs (AMD EPYC)", "notes_on_the_results": {"notes": ["In BLYP, whose gaps are usually too narrow, the least direct gap is only 1.06 eV, so ε∞, which screens the LO–TO splitting, may be too large."]}}, {"method": "PBE", "program": "our DFT code", "structure_from": "PBE", "calculation": "lattice dynamics at Γ", "magnetic_order_of_its_ground_state": "antiferromagnetic", "values": {"highest phonon at Γ without LO–TO splitting": 371}, "vCPU_hours": 9.0, "longest_run": "Our DFT code, PBE DFPT Γ-point phonons with their ground state (28 atoms, 54 k-points, spin-polarised): 34 min on 16 vCPUs (AMD EPYC)"}, {"method": "PBE", "program": "our DFT code", "structure_from": "PBE", "calculation": "the dielectric response", "magnetic_order_of_its_ground_state": "antiferromagnetic", "qualified_as": {"TO phonon at Γ": "the highest polar mode's", "LO phonon at Γ": "the highest of several"}, "caution": "Some of these results are doubtful; see the notes after them.", "values": {"highest phonon at Γ with LO–TO splitting": 371, "TO phonon at Γ": 360, "LO phonon at Γ": 371}, "vCPU_hours": 12, "longest_run": "Our DFT code, PBE DFPT Γ-point phonons, permittivity and Born charges with their ground state (28 atoms, 54 k-points, 96-point k-mesh for the field's response in a reduced basis, spin-polarised): 46 min on 16 vCPUs (AMD EPYC)", "notes_on_the_results": {"notes": ["In PBE, whose gaps are usually too narrow, the least direct gap is only 0.94 eV, so ε∞, which screens the LO–TO splitting, may be too large."]}}, {"method": "PBEsol", "program": "our DFT code", "structure_from": "PBEsol", "calculation": "lattice dynamics at Γ", "magnetic_order_of_its_ground_state": "antiferromagnetic", "values": {"highest phonon at Γ without LO–TO splitting": 389}, "vCPU_hours": 32, "longest_run": "Our DFT code, PBEsol DFPT Γ-point phonons with their ground state (28 atoms, 96 k-points, spin-polarised): 2.0 h on 16 vCPUs (Intel Xeon)"}, {"method": "PBEsol", "program": "our DFT code", "structure_from": "PBEsol", "calculation": "the dielectric response", "magnetic_order_of_its_ground_state": "antiferromagnetic", "qualified_as": {"TO phonon at Γ": "the highest polar mode's", "LO phonon at Γ": "the highest of several"}, "caution": "Some of these results are doubtful; see the notes after them.", "values": {"highest phonon at Γ with LO–TO splitting": 389, "TO phonon at Γ": 380, "LO phonon at Γ": 387}, "vCPU_hours": 18, "longest_run": "Our DFT code, PBEsol DFPT Γ-point phonons, permittivity and Born charges with their ground state (28 atoms, 96 k-points, 384-point k-mesh for the field's response in a reduced basis, spin-polarised): 34 min on 32 vCPUs (AMD EPYC)", "notes_on_the_results": {"notes": ["In PBEsol, whose gaps are usually too narrow, the least direct gap is only 0.62 eV, so ε∞, which screens the LO–TO splitting, may be too large."]}}, {"method": "PBEsol, harmonic, on the crystal relaxed again in that", "program": "our DFT code", "relaxed_again_from": "r²SCAN", "calculation": "harmonic phonons", "magnetic_order_of_its_ground_state": "ferromagnetic", "values": {"highest phonon at Γ without LO–TO splitting": 381}, "vCPU_hours": 16, "longest_run": "Our DFT code, PBEsol single point (28 atoms, 256 k-points, spin-polarised): 8.7 min on 16 vCPUs (Intel Xeon)"}, {"method": "revPBE", "program": "our DFT code", "structure_from": "revPBE", "calculation": "lattice dynamics at Γ", "magnetic_order_of_its_ground_state": "antiferromagnetic", "values": {"highest phonon at Γ without LO–TO splitting": 360}, "vCPU_hours": 12, "longest_run": "Our DFT code, revPBE DFPT Γ-point phonons with their ground state (28 atoms, 75 k-points, spin-polarised): 46 min on 16 vCPUs (AMD EPYC)"}, {"method": "revPBE", "program": "our DFT code", "structure_from": "revPBE", "calculation": "the dielectric response", "magnetic_order_of_its_ground_state": "antiferromagnetic", "qualified_as": {"TO phonon at Γ": "the highest polar mode's", "LO phonon at Γ": "the highest of several"}, "caution": "Some of these results are doubtful; see the notes after them.", "values": {"highest phonon at Γ with LO–TO splitting": 363, "TO phonon at Γ": 350, "LO phonon at Γ": 363}, "vCPU_hours": 15, "longest_run": "Our DFT code, revPBE DFPT Γ-point phonons, permittivity and Born charges with their ground state (28 atoms, 75 k-points, 384-point k-mesh for the field's response in a reduced basis, spin-polarised): 28 min on 32 vCPUs (AMD EPYC)", "notes_on_the_results": {"notes": ["In revPBE, whose gaps are usually too narrow, the least direct gap is only 1.12 eV, so ε∞, which screens the LO–TO splitting, may be too large."]}}, {"method": "RPBE", "program": "our DFT code", "structure_from": "RPBE", "calculation": "lattice dynamics at Γ", "magnetic_order_of_its_ground_state": "antiferromagnetic", "values": {"highest phonon at Γ without LO–TO splitting": 356}, "vCPU_hours": 11, "longest_run": "Our DFT code, RPBE DFPT Γ-point phonons with their ground state (28 atoms, 75 k-points, spin-polarised): 42 min on 16 vCPUs (AMD EPYC)"}, {"method": "RPBE", "program": "our DFT code", "structure_from": "RPBE", "calculation": "the dielectric response", "magnetic_order_of_its_ground_state": "antiferromagnetic", "qualified_as": {"TO phonon at Γ": "the highest polar mode's", "LO phonon at Γ": "the highest of several"}, "caution": "Some of these results are doubtful; see the notes after them.", "values": {"highest phonon at Γ with LO–TO splitting": 360, "TO phonon at Γ": 346, "LO phonon at Γ": 360}, "vCPU_hours": 14, "longest_run": "Our DFT code, RPBE DFPT Γ-point phonons, permittivity and Born charges with their ground state (28 atoms, 75 k-points, 384-point k-mesh for the field's response in a reduced basis, spin-polarised): 26 min on 32 vCPUs (AMD EPYC)", "notes_on_the_results": {"notes": ["In RPBE, whose gaps are usually too narrow, the least direct gap is only 1.17 eV, so ε∞, which screens the LO–TO splitting, may be too large."]}}], "GGAs with dispersion forces": [{"method": "BEEF-vdW", "program": "VASP 6.6.1", "structure_from": "BEEF-vdW", "calculation": "lattice dynamics at Γ", "magnetic_order_of_its_ground_state": "ferromagnetic, undecided", "values": {"highest phonon at Γ without LO–TO splitting": 361}}, {"method": "optB86b-vdW", "program": "VASP 6.6.1", "structure_from": "optB86b-vdW", "calculation": "lattice dynamics at Γ", "magnetic_order_of_its_ground_state": "antiferromagnetic", "values": {"highest phonon at Γ without LO–TO splitting": 382}}, {"method": "optB88-vdW", "program": "VASP 6.6.1", "structure_from": "optB88-vdW", "calculation": "lattice dynamics at Γ", "magnetic_order_of_its_ground_state": "antiferromagnetic", "values": {"highest phonon at Γ without LO–TO splitting": 379}}, {"method": "PBE+D3", "program": "our DFT code", "structure_from": "PBE+D3", "calculation": "lattice dynamics at Γ", "magnetic_order_of_its_ground_state": "antiferromagnetic", "caution": "Some of these results are doubtful; see the notes after them.", "values": {"highest phonon at Γ without LO–TO splitting": 380}, "vCPU_hours": 10, "longest_run": "Our DFT code, PBE+D3 DFPT Γ-point phonons with their ground state (28 atoms, 64 k-points, spin-polarised): 38 min on 16 vCPUs (AMD EPYC)"}, {"method": "PBE+D3", "program": "our DFT code", "structure_from": "PBE+D3", "calculation": "the dielectric response", "magnetic_order_of_its_ground_state": "antiferromagnetic", "qualified_as": {"TO phonon at Γ": "the highest polar mode's", "LO phonon at Γ": "the highest of several"}, "caution": "Some of these results are doubtful; see the notes after them.", "values": {"highest phonon at Γ with LO–TO splitting": 380, "TO phonon at Γ": 369, "LO phonon at Γ": 379}, "vCPU_hours": 12, "longest_run": "Our DFT code, PBE+D3 DFPT Γ-point phonons, permittivity and Born charges with their ground state (28 atoms, 64 k-points, 240-point k-mesh for the field's response in a reduced basis, spin-polarised): 23 min on 32 vCPUs (AMD EPYC)", "notes_on_the_results": {"notes": ["In PBE+D3, whose gaps are usually too narrow, the least direct gap is only 0.90 eV, so ε∞, which screens the LO–TO splitting, may be too large."]}}, {"method": "rev-vdW-DF2", "program": "VASP 6.6.1", "structure_from": "rev-vdW-DF2", "calculation": "lattice dynamics at Γ", "magnetic_order_of_its_ground_state": "antiferromagnetic", "values": {"highest phonon at Γ without LO–TO splitting": 379}}, {"method": "rVV10", "program": "VASP 6.6.1", "structure_from": "rVV10", "calculation": "lattice dynamics at Γ", "magnetic_order_of_its_ground_state": "antiferromagnetic", "values": {"highest phonon at Γ without LO–TO splitting": 373}}, {"method": "vdW-DF-cx", "program": "VASP 6.6.1", "structure_from": "vdW-DF-cx", "calculation": "lattice dynamics at Γ", "magnetic_order_of_its_ground_state": "antiferromagnetic", "values": {"highest phonon at Γ without LO–TO splitting": 386}}, {"method": "vdW-DF2", "program": "VASP 6.6.1", "structure_from": "vdW-DF2", "calculation": "lattice dynamics at Γ", "magnetic_order_of_its_ground_state": "antiferromagnetic", "values": {"highest phonon at Γ without LO–TO splitting": 353}}, {"method": "vdW-DF3-opt2", "program": "VASP 6.6.1", "structure_from": "vdW-DF3-opt2", "calculation": "lattice dynamics at Γ", "magnetic_order_of_its_ground_state": "antiferromagnetic", "values": {"highest phonon at Γ without LO–TO splitting": 383}}], "meta-GGAs": [{"method": "LAK", "program": "VASP 6.6.1", "structure_from": "LAK", "calculation": "lattice dynamics at Γ", "magnetic_order_of_its_ground_state": "ferromagnetic", "values": {"highest phonon at Γ without LO–TO splitting": 378}}, {"method": "MS2", "program": "VASP 6.6.1", "structure_from": "MS2", "calculation": "lattice dynamics at Γ", "magnetic_order_of_its_ground_state": "antiferromagnetic", "values": {"highest phonon at Γ without LO–TO splitting": 395}}, {"method": "r²SCAN", "program": "our DFT code", "structure_from": "r²SCAN", "calculation": "lattice dynamics at Γ", "magnetic_order_of_its_ground_state": "ferromagnetic", "values": {"highest phonon at Γ without LO–TO splitting": 386}, "vCPU_hours": 0.19, "longest_run": "Our DFT code, r²SCAN finite-difference Γ-point phonons with their ground state (14 atoms, 5×5×5 k-mesh, spin-polarised): 43 s on 16 vCPUs (AMD EPYC)"}, {"method": "r²SCAN", "program": "our DFT code", "structure_from": "r²SCAN", "calculation": "the dielectric response", "magnetic_order_of_its_ground_state": "ferromagnetic", "qualified_as": {"highest phonon at Γ with LO–TO splitting": "with HSE06's ε∞", "TO phonon at Γ": "the highest polar mode's", "LO phonon at Γ": "the highest of several; with HSE06's ε∞"}, "values": {"highest phonon at Γ with LO–TO splitting": 394, "TO phonon at Γ": 370, "LO phonon at Γ": 394}, "vCPU_hours": 7.2, "longest_run": "Our DFT code, HSE06 DFPT permittivity and Born charges with their ground state (14 atoms, 3×3×3 k-mesh, 6×6×6 k-mesh for the field's response in a reduced basis, 2×2×2 k-mesh for the exact exchange in that response, spin-polarised): 8.5 min on 32 vCPUs (AMD EPYC)"}, {"method": "r²SCAN+D3", "program": "our DFT code", "structure_from": "r²SCAN+D3", "calculation": "lattice dynamics at Γ", "magnetic_order_of_its_ground_state": "ferromagnetic, undecided", "caution": "Some of these results are doubtful; see the notes after them.", "values": {"highest phonon at Γ without LO–TO splitting": 393}, "vCPU_hours": 0.22, "longest_run": "Our DFT code, r²SCAN+D3 finite-difference Γ-point phonons with their ground state (14 atoms, 5×5×5 k-mesh, spin-polarised): 49 s on 16 vCPUs (AMD EPYC)"}, {"method": "r²SCAN+D3", "program": "our DFT code", "structure_from": "r²SCAN+D3", "calculation": "the dielectric response", "magnetic_order_of_its_ground_state": "ferromagnetic, undecided", "qualified_as": {"highest phonon at Γ with LO–TO splitting": "with HSE06's ε∞", "TO phonon at Γ": "the highest polar mode's", "LO phonon at Γ": "the highest of several; with HSE06's ε∞"}, "caution": "Some of these results are doubtful; see the notes after them.", "values": {"highest phonon at Γ with LO–TO splitting": 399, "TO phonon at Γ": 376, "LO phonon at Γ": 399}, "vCPU_hours": 8.1, "longest_run": "Our DFT code, HSE06 DFPT permittivity and Born charges with their ground state (14 atoms, 3×3×3 k-mesh, 6×6×6 k-mesh for the field's response in a reduced basis, 2×2×2 k-mesh for the exact exchange in that response, spin-polarised): 11 min on 32 vCPUs (Intel Xeon)"}, {"method": "r²SCAN+D4", "program": "our DFT code", "structure_from": "r²SCAN+D4", "calculation": "lattice dynamics at Γ", "magnetic_order_of_its_ground_state": "ferromagnetic, undecided", "values": {"highest phonon at Γ without LO–TO splitting": 393}, "vCPU_hours": 0.2, "longest_run": "Our DFT code, r²SCAN+D4 finite-difference Γ-point phonons with their ground state (14 atoms, 5×5×5 k-mesh, spin-polarised): 45 s on 16 vCPUs (AMD EPYC)"}, {"method": "r²SCAN+D4", "program": "our DFT code", "structure_from": "r²SCAN+D4", "calculation": "the dielectric response", "magnetic_order_of_its_ground_state": "ferromagnetic, undecided", "qualified_as": {"highest phonon at Γ with LO–TO splitting": "with HSE06's ε∞", "TO phonon at Γ": "the highest polar mode's", "LO phonon at Γ": "the highest of several; with HSE06's ε∞"}, "values": {"highest phonon at Γ with LO–TO splitting": 400, "TO phonon at Γ": 377, "LO phonon at Γ": 400}, "vCPU_hours": 4.4, "longest_run": "Our DFT code, HSE06 DFPT permittivity and Born charges with their ground state (14 atoms, 3×3×3 k-mesh, 6×6×6 k-mesh for the field's response in a reduced basis, 2×2×2 k-mesh for the exact exchange in that response, spin-polarised): 4.9 min on 32 vCPUs (AMD EPYC)"}, {"method": "r²SCAN+rVV10", "program": "our DFT code", "structure_from": "r²SCAN+rVV10", "calculation": "lattice dynamics at Γ", "magnetic_order_of_its_ground_state": "ferromagnetic, undecided", "values": {"highest phonon at Γ without LO–TO splitting": 392}, "vCPU_hours": 0.4, "longest_run": "Our DFT code, r²SCAN+rVV10 finite-difference Γ-point phonons with their ground state (14 atoms, 5×5×5 k-mesh, spin-polarised): 91 s on 16 vCPUs (AMD EPYC)"}, {"method": "r²SCAN+rVV10", "program": "our DFT code", "structure_from": "r²SCAN+rVV10", "calculation": "the dielectric response", "magnetic_order_of_its_ground_state": "ferromagnetic, undecided", "qualified_as": {"highest phonon at Γ with LO–TO splitting": "with HSE06's ε∞", "TO phonon at Γ": "the highest polar mode's", "LO phonon at Γ": "the highest of several; with HSE06's ε∞"}, "values": {"highest phonon at Γ with LO–TO splitting": 399, "TO phonon at Γ": 376, "LO phonon at Γ": 399}, "vCPU_hours": 8.1, "longest_run": "Our DFT code, HSE06 DFPT permittivity and Born charges with their ground state (14 atoms, 3×3×3 k-mesh, 6×6×6 k-mesh for the field's response in a reduced basis, 2×2×2 k-mesh for the exact exchange in that response, spin-polarised): 9.6 min on 32 vCPUs (AMD EPYC)"}, {"method": "r²SCAN, harmonic", "program": "our DFT code", "structure_from": "r²SCAN", "calculation": "harmonic phonons", "magnetic_order_of_its_ground_state": "ferromagnetic", "qualified_as": {"highest phonon at Γ with LO–TO splitting": "with Born charges and ε∞ in PBEsol+U"}, "values": {"highest phonon at Γ without LO–TO splitting": 386, "highest phonon at Γ with LO–TO splitting": 386}, "vCPU_hours": 10, "longest_run": "Our DFT code, r²SCAN single point (28 atoms, 108 k-points, spin-polarised): 4.4 min on 16 vCPUs (Intel Xeon)"}, {"method": "r²SCAN, with HSE06's ε∞", "program": "VASP 6.6.1", "structure_from": "r²SCAN", "calculation": "the dielectric response", "magnetic_order_of_its_ground_state": "ferromagnetic", "qualified_as": {"TO phonon at Γ": "the highest polar mode's", "LO phonon at Γ": "the highest of several"}, "notes": ["The repeat took the electronic permittivity from our DFT code, so it doesn't test that."], "values": {"highest phonon at Γ with LO–TO splitting": 395, "TO phonon at Γ": 371, "LO phonon at Γ": 395}}, {"method": "SCAN", "program": "VASP 6.6.1", "structure_from": "SCAN", "calculation": "lattice dynamics at Γ", "magnetic_order_of_its_ground_state": "ferromagnetic, undecided", "values": {"highest phonon at Γ without LO–TO splitting": 391}}], "functionals with a Hubbard U": [{"method": "PBE+U", "program": "our DFT code", "structure_from": "PBE+U", "calculation": "lattice dynamics at Γ", "magnetic_order_of_its_ground_state": "ferromagnetic", "values": {"highest phonon at Γ without LO–TO splitting": 360}, "vCPU_hours": 0.42, "longest_run": "Our DFT code, PBE+U DFPT Γ-point phonons with their ground state (14 atoms, 5×5×5 k-mesh, spin-polarised): 95 s on 16 vCPUs (Intel Xeon)"}, {"method": "PBE+U", "program": "our DFT code", "structure_from": "PBE+U", "calculation": "the dielectric response", "magnetic_order_of_its_ground_state": "ferromagnetic", "qualified_as": {"TO phonon at Γ": "the highest polar mode's", "LO phonon at Γ": "the highest of several"}, "values": {"highest phonon at Γ with LO–TO splitting": 376, "TO phonon at Γ": 360, "LO phonon at Γ": 376}, "vCPU_hours": 1.2, "longest_run": "Our DFT code, PBE+U DFPT Γ-point phonons, permittivity and Born charges with their ground state (14 atoms, 5×5×5 k-mesh, 8×8×8 k-mesh for the field's response in a reduced basis, spin-polarised): 4.5 min on 16 vCPUs (Intel Xeon)", "notes_on_the_results": {"notes": ["In PBE+U, whose gaps are usually too narrow, the least direct gap is only 1.36 eV, so ε∞, which screens the LO–TO splitting, may be too large."]}}], "hybrid functionals": [{"method": "B3LYP", "program": "our DFT code", "structure_from": "B3LYP", "calculation": "lattice dynamics at Γ", "magnetic_order_of_its_ground_state": "ferromagnetic", "values": {"highest phonon at Γ without LO–TO splitting": 375}, "vCPU_hours": 2.2, "longest_run": "Our DFT code, B3LYP DFPT Γ-point phonons with their ground state (14 atoms, 16 k-points, spin-polarised): 4.0 min on 32 vCPUs (Intel Xeon)"}, {"method": "B3LYP", "program": "our DFT code", "structure_from": "B3LYP", "calculation": "the dielectric response", "magnetic_order_of_its_ground_state": "ferromagnetic", "qualified_as": {"TO phonon at Γ": "the highest polar mode's", "LO phonon at Γ": "the highest of several"}, "values": {"highest phonon at Γ with LO–TO splitting": 386, "TO phonon at Γ": 359, "LO phonon at Γ": 386}, "vCPU_hours": 13, "longest_run": "Our DFT code, B3LYP DFPT permittivity and Born charges with their ground state (14 atoms, 5×5×5 k-mesh, spin-polarised): 14 min on 32 vCPUs (Intel Xeon)"}, {"method": "HSE06", "program": "our DFT code", "structure_from": "HSE06", "calculation": "lattice dynamics at Γ", "magnetic_order_of_its_ground_state": "ferromagnetic", "values": {"highest phonon at Γ without LO–TO splitting": 388}, "vCPU_hours": 2.3, "longest_run": "Our DFT code, HSE06 DFPT Γ-point phonons with their ground state (14 atoms, 16 k-points, spin-polarised): 4.4 min on 32 vCPUs (AMD EPYC)"}, {"method": "HSE06", "program": "our DFT code", "structure_from": "HSE06", "calculation": "the dielectric response", "magnetic_order_of_its_ground_state": "ferromagnetic", "qualified_as": {"TO phonon at Γ": "the highest polar mode's", "LO phonon at Γ": "the highest of several"}, "values": {"highest phonon at Γ with LO–TO splitting": 405, "TO phonon at Γ": 382, "LO phonon at Γ": 405}, "vCPU_hours": 8.0, "longest_run": "Our DFT code, HSE06 DFPT permittivity and Born charges with their ground state (14 atoms, 3×3×3 k-mesh, 6×6×6 k-mesh for the field's response in a reduced basis, 2×2×2 k-mesh for the exact exchange in that response, spin-polarised): 11 min on 32 vCPUs (Intel Xeon)"}, {"method": "HSE06+D3", "program": "our DFT code", "structure_from": "HSE06+D3", "calculation": "lattice dynamics at Γ", "magnetic_order_of_its_ground_state": "ferromagnetic", "caution": "Some of these results are doubtful; see the notes after them.", "values": {"highest phonon at Γ without LO–TO splitting": 398}, "vCPU_hours": 1.5, "longest_run": "Our DFT code, HSE06+D3 DFPT Γ-point phonons with their ground state (14 atoms, 16 k-points, spin-polarised): 5.7 min on 16 vCPUs (AMD EPYC)"}, {"method": "HSE06+D3", "program": "our DFT code", "structure_from": "HSE06+D3", "calculation": "the dielectric response", "magnetic_order_of_its_ground_state": "ferromagnetic", "qualified_as": {"TO phonon at Γ": "the highest polar mode's", "LO phonon at Γ": "the highest of several"}, "caution": "Some of these results are doubtful; see the notes after them.", "values": {"highest phonon at Γ with LO–TO splitting": 413, "TO phonon at Γ": 391, "LO phonon at Γ": 413}, "vCPU_hours": 4.7, "longest_run": "Our DFT code, HSE06+D3 DFPT Γ-point phonons with their ground state (14 atoms, 16 k-points, spin-polarised): 6.6 min on 16 vCPUs (Intel Xeon)"}, {"method": "HSEsol", "program": "our DFT code", "structure_from": "HSEsol", "calculation": "lattice dynamics at Γ", "magnetic_order_of_its_ground_state": "ferromagnetic", "values": {"highest phonon at Γ without LO–TO splitting": 398}, "vCPU_hours": 1.1, "longest_run": "Our DFT code, HSEsol DFPT Γ-point phonons with their ground state (14 atoms, 16 k-points, spin-polarised): 4.1 min on 16 vCPUs (AMD EPYC)"}, {"method": "HSEsol", "program": "our DFT code", "structure_from": "HSEsol", "calculation": "the dielectric response", "magnetic_order_of_its_ground_state": "ferromagnetic", "qualified_as": {"TO phonon at Γ": "the highest polar mode's", "LO phonon at Γ": "the highest of several"}, "values": {"highest phonon at Γ with LO–TO splitting": 414, "TO phonon at Γ": 393, "LO phonon at Γ": 414}, "vCPU_hours": 4.5, "longest_run": "Our DFT code, HSEsol DFPT Γ-point phonons with their ground state (14 atoms, 16 k-points, spin-polarised): 7.0 min on 16 vCPUs (Intel Xeon)"}, {"method": "PBE0", "program": "our DFT code", "structure_from": "PBE0", "calculation": "lattice dynamics at Γ", "magnetic_order_of_its_ground_state": "ferromagnetic", "values": {"highest phonon at Γ without LO–TO splitting": 390}, "vCPU_hours": 2.1, "longest_run": "Our DFT code, PBE0 DFPT Γ-point phonons with their ground state (14 atoms, 16 k-points, spin-polarised): 3.9 min on 32 vCPUs (AMD EPYC)"}, {"method": "PBE0", "program": "our DFT code", "structure_from": "PBE0", "calculation": "the dielectric response", "magnetic_order_of_its_ground_state": "ferromagnetic", "qualified_as": {"TO phonon at Γ": "the highest polar mode's", "LO phonon at Γ": "the highest of several"}, "values": {"highest phonon at Γ with LO–TO splitting": 408, "TO phonon at Γ": 384, "LO phonon at Γ": 408}, "vCPU_hours": 7.1, "longest_run": "Our DFT code, PBE0 DFPT Γ-point phonons with their ground state (14 atoms, 16 k-points, spin-polarised): 5.8 min on 32 vCPUs (AMD EPYC)"}, {"method": "r²SCAN0", "program": "our DFT code", "structure_from": "r²SCAN0", "calculation": "lattice dynamics at Γ", "magnetic_order_of_its_ground_state": "ferromagnetic", "values": {"highest phonon at Γ without LO–TO splitting": 401}, "vCPU_hours": 1.2, "longest_run": "Our DFT code, r²SCAN0 finite-difference Γ-point phonons with their ground state (14 atoms, 16 k-points, spin-polarised): 2.3 min on 32 vCPUs (AMD EPYC)"}, {"method": "r²SCANh", "program": "our DFT code", "structure_from": "r²SCANh", "calculation": "lattice dynamics at Γ", "magnetic_order_of_its_ground_state": "ferromagnetic", "values": {"highest phonon at Γ without LO–TO splitting": 393}, "vCPU_hours": 1.1, "longest_run": "Our DFT code, r²SCANh finite-difference Γ-point phonons with their ground state (14 atoms, 16 k-points, spin-polarised): 2.1 min on 32 vCPUs (AMD EPYC)"}]}, "without_a_value": [{"methods": ["harmonic phonons in a learned potential (potential: PET-MAD), on r²SCAN in our DFT code"], "why": "Our set-up doesn't run it: PET-MAD learned from calculations without spin."}, {"methods": ["harmonic phonons in a learned potential (potential: PET-OMAD), on r²SCAN in our DFT code"], "why": "Our set-up doesn't run it: PET-OMAD learned from calculations without spin."}, {"methods": ["the dielectric response, on r²SCANh in our DFT code"], "why": "It ran, and gave no value of this that we count. Its report says: A magnet's response isn't set up here in r²SCANh."}, {"methods": ["the dielectric response, on r²SCAN0 in our DFT code"], "why": "It ran, and gave no value of this that we count. Its report says: A magnet's response isn't set up here in r²SCAN0."}, {"methods": ["the dielectric response, on LDA in our DFT code"], "why": "It ran, and gave no value of this that we count. Its report says: This tool's values are printed only as calculated, and are too unsure to count as results. In LDA the least direct gap is only 0.22 eV, which is under the limit that we set for relying on the response to a field."}, {"methods": ["lattice dynamics at Γ, on revTPSS in VASP"], "why": "It gave no result. It was stopped before it finished."}, {"methods": ["lattice dynamics at Γ, on r²SCAN-L in VASP", "lattice dynamics at Γ, on OFR2 in VASP"], "why": "It gave no result. The electrons did not reach self-consistency in VASP."}], "notes_on_the_results": {"notes_on_several_methods": [{"methods": ["BLYP in our DFT code, on the structure from BLYP", "PBE in our DFT code, on the structure from PBE", "revPBE in our DFT code, on the structure from revPBE", "RPBE in our DFT code, on the structure from RPBE", "PBE+D3 in our DFT code, on the structure from PBE+D3", "revPBE+D3 in our DFT code, on the structure from revPBE+D3"], "note": "The k-mesh may be coarse for the vibrations. It wasn't refined further, since a small error in their forces would change the static permittivity by under 4%."}, {"methods": ["PBE+D3", "revPBE+D3", "r²SCAN+D3", "HSE06+D3"], "note": "D3's coefficients change steeply with this crystal's size, which may have given it a false cell, energy, modulus or magnetic order."}]}}